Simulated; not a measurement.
{"formula": "K3CeTb2S6", "space_group": "C2/m", "property": "effective masses", "method": {"name": "r²SCAN+rVV10 without spin–orbit coupling or phonons, as the bare bands' conductivity masses, averaged over each edge's carriers at 300 K", "program": "Our DFT code and BoltzTraP2 26.3.1", "known_error": "We have no test on magnets or on bands as narrow as its holes', whose masses depend strongly on the functional, and whose real carriers often hop as small polarons."}, "notes": ["A carrier's mass is the harmonic mean over directions.", "The distance to the next band is the least at one k-point, among the states within 0.1 eV of the edge.", "A density-of-states mass is that of one band with both spins which would hold as many carriers.", "Real 4f levels, which are left out, can lie within the gap, and then take the place of a band edge.", "The moments are held in their order, which a real crystal may have lost at 300 K. Another order, even of nearly the same energy, can halve or double a heavy mass.", "Values are capped at 50 mₑ. A heavier mass is only rough, and the interpolation's noise can make it far too light.", "Coordinates of k are in the reciprocal axes of the conventional cell.", "The remaining notes are on the crystal's structure and ground state.", "Tb is calculated as trivalent, with its 4f electrons held in the core, so their moment and levels are left out. Its PAW file is pslibrary's, regenerated with an added f projector that was set by agreement with VASP.", "r²SCAN leaves the 4f electron of trivalent Ce at the Fermi level, which can make an insulator a metal. A partly filled 4f shell has several states in r²SCAN, and a calculation can end in one that is up to 0.1 eV per atom above the lowest.", "Beside the open 4f shell of trivalent Ce, Eu or Yb, the gap in r²SCAN+rVV10 usually opens at the 4f levels, and was 4 to 8 times too narrow in our tests on five oxides.", "r²SCAN+rVV10 can choose the wrong magnetic order, or give one to a crystal that really has none."], "caution": "Some of these results are doubtful; see the notes after them.", "values": {"electron_mass_mₑ": 0.72, "electron_masses_by_direction_mₑ": {"at 4° from the normal to the ab plane": 0.77, "across that direction": 0.7}, "electron_density_of_states_mass_mₑ": 1.1, "effective_density_of_conduction_states_at_300_K_per_cm3": 2.7e+19, "conduction_bottom_at": "zone-boundary point k = (0, 1, 0)", "distance_to_the_next_conduction_band_of_its_spin_eV": 0.17, "distance_to_the_conduction_bottom_of_the_other_spin_eV": 0.06, "hole_mass_mₑ": "over 50", "hole_masses_by_direction_mₑ": {"at 5° from [10−1]": "over 50", "along b": "over 50", "at 9° from [101]": "over 50"}, "hole_density_of_states_mass_mₑ": 20, "effective_density_of_valence_states_at_300_K_per_cm3": 2.3e+21, "valence_top_at": "Γ", "distance_to_the_next_valence_band_of_its_spin_eV": 1.99, "distance_to_the_valence_top_of_the_other_spin_eV": 1.97}, "structure": {"cell": {"a": 7.098, "b": 12.295, "c": 7.642, "beta": 108.05}, "sites": [["K", "2a", 0, 0, 0], ["K", "4g", 0, 0.3346, 0], ["Ce", "2d", 0, 0.5, 0.5], ["Tb", "4h", 0, 0.1668, 0.5], ["S", "4i", 0.2267, 0, 0.7064], ["S", "8j", 0.24, 0.329, 0.7067]], "relaxed_in": "r²SCAN+rVV10", "starting_structure": "a calculated one from the Alexandria database"}, "ground_state": {"method": "r²SCAN+rVV10", "program": "our DFT code", "energy_above_hull_meV_per_atom": 4, "magnetic_order_without_the_4f_moments_of_Tb": "ferromagnetic", "kind_of_order_is_decided_in_this_method": false}, "notes_on_the_results": {"notes": ["The valence band comes within 0.02 eV of its top at the zone-boundary point k = (0, 1, 0) too.", "Holes, whose edge lies at Γ: 500 mₑ at 5° from [10−1], 700 along b and 930 at 9° from [101], with a harmonic mean of 670. Their band comes within 0.02 eV of that edge at the zone-boundary point k = (0, 1, 0), where the gap counts as direct. Their density-of-states mass, that of one band with both spins which would hold as many carriers as all their valleys do, is 20.3 mₑ. At the edge's own wavevector, the next band of its spin lies 1.99 eV lower. Among the states within 0.1 eV of the edge, that vertical distance is no smaller. The other spin's edge lies about 1.97 eV lower.", "The gap of these bands, 0.74 eV, is well under HSE06's, 2.91, so their edges may be other states than the real ones, or have other shapes.", "The conduction band may be cerium's 4f, which r²SCAN misplaces.", "The remaining notes are on the crystal's structure and ground state.", "The magnetic order is undecided, since the lowest states are too close to rank with confidence. The spins lie 7.1 Å or more apart and hardly couple, so they would be paramagnetic at all but the lowest temperatures."]}, "run_times": {"this_property": ["Our DFT code, r²SCAN+rVV10 single point with band energies, 6 runs (12 atoms, 160 k-points, spin-polarised): from 16 s (bands at 30 k-points) to 30 s (bands at 320 k-points) on 16 vCPUs (AMD EPYC), summing to 2.4 min.", "BoltzTraP2, band interpolation and Boltzmann transport (12 atoms, 9 bands, 567 irreducible k-points): 35 s on 4 vCPUs (AMD EPYC).", "Together these used 40 vCPU-minutes."]}}